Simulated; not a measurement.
{"formula": "Sr5InSe6", "space_group": "C2/m", "property": "electric field gradients and quadrupole couplings", "method": {"name": "r²SCAN+rVV10", "program": "dft", "known_error": "In our tests on 74 crystals, none a known magnet or with a U, 83 quadrupole couplings lay typically 10% from the measured ones, but small ones can be far off, and in four salts with nearly degenerate d orbitals Fe's Mössbauer splittings were mostly 1.6 to 3 times too large."}, "notes": ["The gradients are for atoms at rest. Vzz is the tensor's principal value of largest size. A coupling is the size of eQVzz/h, for the isotope's tabulated quadrupole moment Q (Stone, IAEA, INDC(NDS)-0833, 2021). A site's number counts its element's sites in the structure's order.", "Spin–orbit coupling is left out, which can move the gradients at and beside In. In our tests it moved some heavy elements' by next to nothing, and Bi's in Bi₂Se₃ by over half.", "The gradients are those of the magnetic state, whose order, uneven filling of the orbitals or slight distortion can give a site a gradient or an asymmetry that the structure's symmetry forbids. Where it makes a site's atoms differ, the largest is given. An NQR line leaves out the hyperfine field of that order, which would split it.", "The remaining notes are on the crystal's structure and ground state.", "r²SCAN+rVV10 can choose the wrong magnetic order, or give one to a crystal that really has none."], "caution": "The crystal's structure or ground state is in some doubt; see the notes after the results.", "structure": {"cell": {"a": 7.589, "b": 13.143, "c": 7.588, "beta": 109.47}, "sites": [["Sr", "2a", 0, 0, 0], ["Sr", "4g", 0, 0.334, 0], ["Sr", "4h", 0, 0.1669, 0.5], ["In", "2d", 0, 0.5, 0.5], ["Se", "4i", 0.2544, 0, 0.7458], ["Se", "8j", 0.246, 0.3363, 0.7468]], "relaxed_in": "r²SCAN+rVV10", "starting_structure": "a calculated one from the Alexandria database"}, "values": {"sites": {"Sr1": {"Vzz_1e21_V_per_m2": 1.95, "asymmetry": 0.29, "isotope": "87Sr", "quadrupole_coupling_size_MHz": 14.4, "highest_NQR_line_MHz": 2.38}, "Sr2": {"Vzz_1e21_V_per_m2": -0.94, "asymmetry": 0.38, "isotope": "87Sr", "quadrupole_coupling_size_MHz": 6.96, "highest_NQR_line_MHz": 1.15}, "Sr3": {"Vzz_1e21_V_per_m2": 0.26, "asymmetry": 0.19, "isotope": "87Sr", "quadrupole_coupling_size_MHz": 1.93, "highest_NQR_line_MHz": 0.32}, "In": {"Vzz_1e21_V_per_m2": -0.14, "asymmetry": 0.13, "Vzz_axis": "towards a neighbouring Se", "isotope": "115In", "quadrupole_coupling_size_MHz": 2.6, "highest_NQR_line_MHz": 0.433}, "Se1": {"Vzz_1e21_V_per_m2": 9.96, "asymmetry": 0.06}, "Se2": {"Vzz_1e21_V_per_m2": 10.1, "asymmetry": 0.03}}}, "ground_state": {"method": "r²SCAN+rVV10", "program": "dft", "energy_above_hull_meV_per_atom": 77, "magnetic_order": "antiferromagnetic"}, "notes_on_the_results": {"notes": ["By Löwdin's projections, In's p orbital along the axis of Vzz holds 0.43 electrons, and the two across it 0.43 each on average. These counts move charge from anions to cations, so they compare only between sites with like neighbours, and to about 0.03 electron. In our tests an imbalance of under 0.2 electron followed the gradient poorly.", "The remaining notes are on the crystal's structure and ground state.", "In r²SCAN+rVV10, a gap as narrow as this crystal's is often half the real one, or less."]}, "run_times": {"this_property": ["r²SCAN+rVV10 single point with electric field gradients (24 atoms, 147 k-points, spin-polarised): 4.2 min on 16 vCPUs (Intel Xeon).", "r²SCAN+rVV10 single point (24 atoms, 147 k-points, spin-polarised): 4.3 min on 16 vCPUs (Intel Xeon).", "Together these used 2.3 vCPU-hours."]}}